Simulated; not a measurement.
{"formula": "BaMn2O4(O2)2", "space_group": "Fddd", "property": "a calculation that gave no result", "of": {"calculation": "the phonons' Boltzmann equation", "settings": {"functional": "r2SCAN", "temperature": 300, "grain": 100}}, "method": {"name": "the phonons' Boltzmann equation, for the crystal as relaxed in r²SCAN", "program": "dft"}, "notes": ["The remaining notes are on the crystal's structure and ground state.", "r²SCAN can choose the wrong magnetic order, or give one to a crystal that really has none."], "caution": "The crystal's structure or ground state is in some doubt; see the notes after the results.", "structure": {"origin_choice": 2, "cell": {"a": 5.327, "b": 14.167, "c": 15.655}, "sites": [["Ba", "8a", 0.125, 0.125, 0.125], ["Mn", "16f", 0.125, 0.379, 0.125], ["O", "32h", 0.0021, 0.1215, 0.4916], ["O", "32h", 0.1189, 0.0387, 0.8998]], "relaxed_in": "r²SCAN", "starting_structure": "a calculated one from the Open Quantum Materials Database"}, "ground_state": {"method": "r²SCAN", "program": "dft", "energy_above_hull_meV_per_atom": 161, "magnetic_order": "antiferromagnetic"}, "notes_on_the_results": {"notes": ["The conductivity isn't settled, since in 1 of the first 2 pairs of displaced supercells the electrons settled with other magnetic moments than the crystal's at rest.", "The remaining notes are on the crystal's structure and ground state.", "Another structure of this formula, one from the Materials Project in space group Fddd too but with its atoms arranged differently, lies 34 meV per atom below the crystal.", "In its magnetic order, a distortion strains the crystal by up to 0.2% and shifts atoms by up to 0.07 Å, which is averaged out in the structure that is given.", "Without a U, the gap in r²SCAN of a compound with moments on an open d shell can be several times too narrow."]}, "run_times": {"this_calculation": ["Drawing of randomly displaced supercells: 3 s on 4 vCPUs (AMD EPYC).", "r²SCAN single point, 4 runs (spin-polarised): from 74 s (132 atoms, 2×2×2 k-mesh) to 3.0 min (220 atoms, 4 k-points) on 16 vCPUs (AMD EPYC), summing to 7.4 min.", "Together these used 2.0 vCPU-hours."]}}